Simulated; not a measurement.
{"formula": "K2CeCl8", "space_group": "C2/m", "property": "orbital make-up of the electronic states", "method": {"name": "r²SCAN+rVV10, with Löwdin's projections of the states", "program": "our DFT code", "known_error": "In our tests on 61 crystals, our DFT code and VASP agreed within 0.05 eV on a centre and 1 point on a share nine times in ten, but another choice of orbitals often changes a share by 10 to 60% of itself, and typically moves a centre by 0.1 eV, or by 0.3 for an early metal's d and 0.7 for a metal's p."}, "notes": ["Our DFT code projects the states on free atoms' orbitals, made orthogonal by Löwdin's method, and our own script averages over energy, so counts and shares are approximate.", "A shell's centre is the mean energy of the middle 80% of its filled states, over all its element's atoms, and its marks are the means around their 10% and 90% points. Its count includes its share of the bonds, so a formally empty shell has one too.", "Energies are from the valence-band top, and states are counted down to −12 eV, or −17 for K 3p, Ce 5d and Cl 3p. A shell may have gaps between its marks, so its centre is a mean and needn't be a level. Weight in a distant band can pull a mark far out, and the centre too.", "The shares of the highest filled and the lowest empty state are means over any states that are degenerate with them. Those within 0.3 eV can differ, since a flatter band nearby can outweigh that state.", "The rest of the states lies in shells that aren't named, such as most elements' outer s, or in no orbital, as between the atoms. Most metals' empty p shells aren't projected on, so their neighbours' counts and shares take in part of that weight.", "The d shell of Ce is wide enough to take in part of the neighbours' states, so its weight in the filled states can be too high.", "These states are calculated without spin–orbit coupling, which would split Ce 4f.", "The remaining notes are on the crystal's structure and ground state.", "The gap of a halide in r²SCAN+rVV10 is typically 25 to 35% too narrow, by our tests."], "values": {"filled_shells": {"K 3p": {"electrons_per_atom": 6.0, "centre_eV": -11.41, "lower_mark_eV": -11.5, "upper_mark_eV": -11.3}, "Ce 5d": {"electrons_per_atom": 2.0, "centre_eV": null, "lower_mark_eV": null, "upper_mark_eV": -1.5}, "Ce 4f": {"electrons_per_atom": 1.0, "centre_eV": -0.96, "lower_mark_eV": -1.2, "upper_mark_eV": -0.7}, "Cl 3p": {"electrons_per_atom": 5.3, "centre_eV": -1.34, "lower_mark_eV": -3.3, "upper_mark_eV": -0.4}}, "shares_within_0.3_eV_of_the_valence_band_top_percent": {"Cl 3p": 98, "Ce 4f": 1, "the rest": 1}, "shares_within_0.3_eV_of_the_conduction_band_bottom_percent": {"Ce 4f": 96, "Cl 3p": 3}, "shares_of_the_highest_filled_state_percent": {"Cl 3p": 97, "Ce 4f": 3}, "shares_of_the_lowest_empty_state_percent": {"Ce 4f": 100}}, "structure": {"cell": {"a": 11.24, "b": 9.077, "c": 7.869, "beta": 115.58}, "sites": [["K", "4i", 0.2648, 0, 0.6207], ["Ce", "2a", 0, 0, 0], ["Cl", "4i", 0.2286, 0, 0.9836], ["Cl", "4i", 0.4248, 0, 0.3658], ["Cl", "8j", 0.0889, 0.197, 0.2714]], "relaxed_in": "r²SCAN+rVV10", "starting_structure": "a calculated one from the Alexandria database"}, "ground_state": {"method": "r²SCAN+rVV10", "program": "our DFT code", "energy_above_hull_meV_per_atom": 39, "magnetic_order": "none"}, "notes_on_the_results": {"notes": ["Part of Ce 5d lies far down, among the s bands, which pull its lower mark down to −13.6 eV, and can pull its centre too, which comes out at −3.64 eV, so neither is given as a value.", "The highest energy at which K 3p holds most of the states is −11.31 eV, and the next band begins 6.25 eV above that."]}, "run_times": {"this_property": ["Our DFT code, r²SCAN+rVV10 single point with density of states (11 atoms, 4×4×4 k-mesh, 8×8×8 k-mesh for the density of states): 52 s on 16 vCPUs (Intel Xeon)."]}}